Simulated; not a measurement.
{"material": "amorphous SiO₂/largely crystalline HfO₂ with an oxide layer of 75% Mo and 25% Pa", "family": "dipole layers between amorphous silica and largely crystalline hafnia", "design": {"dopant": "Pa", "codopant": "Mo", "share": 75}, "added_cations_1e14_per_cm2": {"Mo": 5.44, "Pa": 1.81}, "method": "Learned potentials made this structure. NEP89 quenched the two films, and PET-MAD relaxed them, and then, with every mass set to 25 u, melted the middle of the stack at 5000 K, held it at 3200 K for 4.5 ps, cooled it to 1400 K in 9 ps and then to 100 K, and relaxed it. r²SCAN at 500 eV (PAW, Γ point, dipole correction) then relaxed it for up to 12 steps, towards 0.12 eV/Å. Atoms tagged 0 stayed where the potentials put them, and those tagged 2 moved as one body. The undoped stacks' and crystalline oxides' values were calculated beforehand in the DFT code, with the same PAW files. A threshold shift is the vacuum step of a blank, which is the same stack with a layer of HfO₂, less this stack's.", "check_against_measurements": "This method missed its check: for six elements, differences between mean shifts were 0.32 V off, where 0.25 was allowed and predicting no change gives 0.44. That supports a large change's direction, and not its size. The other quantities are unchecked. No measured shift was compared for Mo. No measured shift was compared for Pa.", "limits": "There is no silicon channel, gate metal or fixed charge, and the layer was put at the interface by hand. The potentials have no explicit long-range electrostatics. PET-MAD's energies favour large dipoles more than r²SCAN's do, so it probably exaggerates differences between layers. The slab's free faces can set its gap. The melt's height is fixed by an assumed volume for each oxide, which the added thickness mostly repeats.", "note": "This is one small glass. Its step scatters from glass to glass by 0.6 to 1.2 V, depending on the layer, so only the mean of many is a prediction. A state's shares are as the DFT code divides it among the atoms, and another division would give other shares.", "zero_of_the_shifts": "The blank only adds HfO₂ to HfO₂, which should shift nothing, yet its vacuum step lies 0.26 ± 0.05 V from that of the stack with no layer, for an unknown cause. So the zero of these shifts is unsure by about that much, and those from the blank were mostly more negative than the measured ones. This layer's mean shift is negative from the blank and positive from the stack with no layer, so the calculation doesn't show which way it moves a threshold.", "threshold_shift_of_all_cells_V": {"mean": -0.238, "standard_error": 0.08, "cells": 124, "mean_from_the_stack_with_no_layer": 0.026}, "r2SCAN": {"vacuum_step_hafnia_less_silica_eV": -2.154, "slab_gap_eV": 1.743, "highest_filled_state_shares": {"O": 0.95, "Si": 0.04, "Hf": 0.0, "Mo": 0.0, "Pa": 0.01}, "lowest_empty_state_shares": {"O": 0.13, "Si": 0.0, "Hf": 0.01, "Mo": 0.05, "Pa": 0.81}, "threshold_shift_V": 0.864, "largest_force_left_eV_per_angstrom": 1.076, "dopants": {"Mo": {"effective_coordination_number": 3.86, "oxygen_bond_angstrom": 1.774, "share_of_its_oxygens_on_Si": 0.12, "share_of_its_oxygens_on_Hf": 0.44}, "Pa": {"effective_coordination_number": 5.38, "oxygen_bond_angstrom": 2.211, "share_of_its_oxygens_on_Si": 0.23, "share_of_its_oxygens_on_Hf": 0.38}}, "Si_O_Si_bridges": 46, "oxygens_on_one_Si": 5, "O_O_bonds": 0}, "structure_from_the_learned_potentials": {"cell_angstrom": [10.5, 10.5, 30.0], "elements": "O O O Si O Si Si Si Si O O O Si O O Si O O Si O Si O O Si O Si O Si O Si O O O O O Si O O Si O Si O O O O O O Si O O O O O O O Si O Si Si Si Si O Si O O O O O Si O O O O Hf O Hf Hf O O O O O O O O O Hf Hf O O O Hf O Hf O O O O Hf O Hf O O O Hf O Hf Hf O O O O Hf Hf Hf O Hf Hf O Hf O O O Hf Hf Hf O O O Hf O Hf O O O O O O O O Hf O O O Mo O O O O O O O O O O Pa O O Mo Mo Mo O Mo O O O O Pa O Mo O O O O O", "tags": "1010011110010111110000110000100011111101010100100001000111101011010101002212212212222111212111222221221121112122122111121111221212211121211112221111111111111111111111111111111", "positions_angstrom": [[2.51, 4.672, 10.312], [8.64, 5.703, 7.323], [1.958, 9.711, 8.85], [5.654, 4.928, 6.513], [6.681, 10.021, 8.622], [5.879, 0.903, 8.866], [8.251, 2.422, 12.668], [3.072, 3.652, 11.453], [1.435, 4.703, 9.068], [6.353, 4.644, 7.959], [8.553, 8.902, 7.204], [2.126, 2.371, 11.842], [1.719, 0.686, 8.304], [8.471, 0.93, 12.045], [9.29, 6.148, 11.239], [9.326, 10.299, 11.243], [4.461, 0.557, 9.53], [0.35, 0.232, 11.588], [2.967, 1.622, 5.735], [2.766, 3.223, 5.424], [8.082, 9.222, 8.702], [2.188, 3.916, 7.792], [8.026, 7.828, 9.537], [1.701, 0.985, 11.13], [8.873, 7.211, 5.176], [7.969, 4.474, 8.17], [9.904, 9.843, 5.164], [2.728, 4.519, 6.377], [0.22, 8.24, 17.379], [0.227, 0.651, 5.705], [0.451, 7.987, 6.545], [4.494, 1.259, 5.241], [4.548, 3.267, 10.964], [9.045, 10.212, 9.631], [8.122, 4.434, 9.749], [2.769, 8.361, 9.195], [1.502, 1.566, 9.616], [6.897, 7.15, 11.785], [8.563, 2.838, 5.782], [2.8, 10.314, 11.457], [8.208, 5.837, 5.752], [6.605, 1.922, 9.908], [2.876, 1.287, 7.329], [5.17, 0.828, 11.828], [8.455, 3.114, 7.396], [5.592, 3.574, 5.648], [6.733, 2.881, 12.364], [9.53, 8.482, 5.991], [0.432, 0.506, 7.32], [6.58, 5.996, 5.705], [1.726, 0.815, 5.042], [1.959, 7.64, 10.427], [4.114, 5.325, 6.639], [0.811, 6.047, 8.331], [7.326, 1.817, 5.366], [8.332, 7.458, 11.101], [4.933, 9.037, 12.14], [4.391, 10.095, 10.937], [5.584, 7.634, 12.576], [1.43, 6.865, 7.079], [5.738, 2.215, 11.272], [1.761, 5.754, 5.928], [9.367, 4.586, 10.773], [0.126, 4.14, 9.85], [8.563, 4.352, 5.096], [4.289, 6.67, 12.57], [5.712, 1.647, 7.48], [4.196, 8.704, 9.865], [5.797, 2.002, 5.909], [3.048, 5.237, 17.837], [2.737, 7.598, 7.71], [9.898, 2.016, 5.401], [8.121, 3.054, 23.144], [9.594, 10.053, 24.529], [10.299, 5.689, 16.521], [9.596, 3.053, 24.529], [1.757, 8.303, 23.426], [1.118, 0.454, 16.308], [0.39, 4.801, 24.896], [2.87, 6.553, 23.141], [1.053, 3.45, 14.723], [5.591, 6.555, 22.947], [8.449, 1.304, 24.957], [3.198, 4.803, 24.955], [8.119, 6.556, 23.145], [4.29, 9.397, 19.782], [5.465, 3.078, 20.793], [5.529, 6.379, 20.816], [0.39, 8.304, 24.899], [8.858, 6.603, 19.17], [5.59, 10.053, 22.948], [5.779, 10.03, 20.792], [9.464, 1.341, 21.053], [10.411, 6.688, 20.784], [0.344, 3.052, 22.941], [5.638, 1.303, 24.904], [2.872, 3.053, 23.14], [8.45, 8.305, 24.958], [4.344, 3.052, 24.531], [3.451, 1.173, 17.948], [7.007, 1.304, 23.433], [3.197, 1.304, 24.954], [9.366, 3.132, 19.226], [6.498, 8.186, 21.242], [7.009, 4.804, 23.431], [9.51, 8.517, 20.614], [2.687, 8.397, 19.435], [0.205, 10.197, 20.814], [0.341, 10.052, 22.942], [6.857, 4.776, 21.269], [0.342, 6.554, 22.942], [8.45, 4.806, 24.956], [8.031, 4.714, 19.466], [7.005, 8.304, 23.434], [1.759, 4.801, 23.426], [1.499, 1.38, 21.326], [2.851, 4.908, 19.849], [8.166, 1.438, 19.445], [1.298, 6.324, 12.86], [4.341, 10.053, 24.532], [1.775, 10.345, 19.406], [3.491, 8.36, 14.758], [9.484, 4.884, 20.986], [1.608, 6.513, 17.16], [1.758, 1.304, 23.425], [9.595, 6.554, 24.528], [6.806, 2.989, 19.296], [5.639, 4.802, 24.901], [4.297, 4.702, 21.272], [4.342, 6.552, 24.531], [5.593, 3.052, 22.947], [4.965, 4.483, 17.4], [9.664, 10.45, 18.934], [5.492, 8.944, 16.76], [3.197, 8.303, 24.953], [1.482, 8.356, 21.211], [0.389, 1.304, 24.896], [6.772, 1.338, 21.245], [4.226, 1.352, 20.675], [6.003, 5.605, 18.982], [0.145, 3.093, 20.847], [2.869, 10.053, 23.141], [8.118, 10.054, 23.144], [5.637, 8.303, 24.906], [4.96, 7.851, 15.582], [1.47, 4.766, 21.313], [4.221, 3.424, 19.114], [6.002, 3.104, 16.231], [8.36, 2.36, 14.322], [1.715, 2.981, 19.389], [3.604, 3.664, 15.836], [8.133, 5.403, 14.628], [3.709, 6.804, 20.139], [7.884, 7.4, 16.696], [6.114, 7.84, 14.15], [8.641, 8.703, 18.326], [1.25, 6.451, 19.265], [0.734, 8.864, 14.41], [2.487, 4.323, 14.644], [7.224, 1.887, 15.759], [8.541, 5.778, 16.22], [9.246, 3.533, 12.012], [0.257, 9.543, 15.954], [2.812, 8.024, 17.51], [7.787, 4.607, 17.34], [7.103, 10.097, 19.25], [9.007, 9.806, 16.165], [2.376, 7.784, 12.548], [8.02, 1.51, 17.301], [2.812, 1.451, 19.458], [3.224, 4.287, 12.961], [2.24, 5.984, 15.315], [9.038, 8.777, 11.782], [6.364, 0.553, 15.239], [5.08, 6.136, 16.243]]}, "structure_after_r2SCAN": {"cell_angstrom": [10.5, 10.5, 30.0], "elements": "O O O Si O Si Si Si Si O O O Si O O Si O O Si O Si O O Si O Si O Si O Si O O O O O Si O O Si O Si O O O O O O Si O O O O O O O Si O Si Si Si Si O Si O O O O O Si O O O O Hf O Hf Hf O O O O O O O O O Hf Hf O O O Hf O Hf O O O O Hf O Hf O O O Hf O Hf Hf O O O O Hf Hf Hf O Hf Hf O Hf O O O Hf Hf Hf O O O Hf O Hf O O O O O O O O Hf O O O Mo O O O O O O O O O O Pa O O Mo Mo Mo O Mo O O O O Pa O Mo O O O O O", "tags": "1010011110010111110000110000100011111101010100100001000111101011010101002212212212222111212111222221221121112122122111121111221212211121211112221111111111111111111111111111111", "positions_angstrom": [[2.586, 4.597, 10.24], [8.64, 5.703, 7.323], [1.939, 9.708, 8.891], [5.654, 4.928, 6.513], [6.681, 10.021, 8.622], [5.906, 0.909, 8.841], [8.27, 2.442, 12.619], [3.105, 3.548, 11.365], [1.454, 4.696, 9.054], [6.353, 4.644, 7.959], [8.553, 8.902, 7.204], [2.065, 2.373, 11.854], [1.719, 0.686, 8.304], [8.557, 0.948, 12.046], [9.28, 6.18, 11.252], [9.342, 10.281, 11.228], [4.459, 0.662, 9.504], [0.39, 0.15, 11.554], [2.967, 1.622, 5.735], [2.766, 3.223, 5.424], [8.082, 9.222, 8.702], [2.188, 3.916, 7.792], [8.023, 7.826, 9.526], [1.695, 0.99, 11.107], [8.873, 7.211, 5.176], [7.969, 4.474, 8.17], [9.904, 9.843, 5.164], [2.728, 4.519, 6.377], [0.0, 8.718, 17.091], [0.227, 0.651, 5.705], [0.451, 7.987, 6.545], [4.494, 1.259, 5.241], [4.522, 2.964, 10.921], [9.057, 10.202, 9.626], [8.134, 4.453, 9.747], [2.835, 8.39, 9.154], [1.483, 1.581, 9.604], [6.817, 7.149, 11.697], [8.563, 2.838, 5.782], [2.866, 10.382, 11.408], [8.208, 5.837, 5.752], [6.697, 1.888, 9.874], [2.876, 1.287, 7.329], [5.444, 0.533, 11.71], [8.455, 3.114, 7.396], [5.592, 3.574, 5.648], [6.713, 2.781, 12.347], [9.53, 8.482, 5.991], [0.432, 0.506, 7.32], [6.58, 5.996, 5.705], [1.726, 0.815, 5.042], [2.233, 7.737, 10.555], [4.114, 5.325, 6.639], [0.811, 6.047, 8.331], [7.326, 1.817, 5.366], [8.294, 7.462, 11.084], [4.646, 8.834, 11.988], [4.409, 10.076, 10.79], [5.623, 7.692, 12.614], [1.43, 6.865, 7.079], [5.807, 2.041, 11.228], [1.761, 5.754, 5.928], [9.373, 4.624, 10.76], [0.157, 4.183, 9.885], [8.563, 4.352, 5.096], [4.387, 6.765, 13.064], [5.712, 1.647, 7.48], [4.318, 8.805, 9.621], [5.797, 2.002, 5.909], [3.014, 5.844, 17.532], [2.737, 7.598, 7.71], [9.898, 2.016, 5.401], [7.896, 3.528, 22.816], [9.37, 10.527, 24.201], [10.389, 6.066, 16.149], [9.371, 3.528, 24.201], [1.532, 8.777, 23.098], [1.042, 0.869, 15.941], [0.166, 5.276, 24.568], [2.645, 7.027, 22.813], [1.108, 4.123, 14.458], [5.366, 7.029, 22.619], [8.224, 1.779, 24.629], [2.973, 5.278, 24.627], [7.894, 7.031, 22.817], [4.108, 9.942, 19.448], [5.293, 3.575, 20.452], [5.381, 6.858, 20.491], [0.165, 8.778, 24.572], [8.712, 7.09, 18.795], [5.365, 10.528, 22.62], [5.595, 10.501, 20.49], [9.27, 1.791, 20.768], [10.241, 7.169, 20.408], [0.119, 3.527, 22.613], [5.414, 1.777, 24.576], [2.648, 3.528, 22.813], [8.225, 8.78, 24.63], [4.119, 3.526, 24.203], [3.278, 1.693, 17.612], [6.783, 1.779, 23.105], [2.972, 1.778, 24.626], [9.211, 3.556, 18.922], [6.286, 8.661, 20.953], [6.784, 5.278, 23.103], [9.32, 8.992, 20.248], [2.516, 8.888, 19.168], [-0.017, 10.661, 20.469], [0.116, 10.526, 22.614], [6.683, 5.238, 20.95], [0.117, 7.028, 22.614], [8.226, 5.28, 24.628], [7.898, 5.201, 19.111], [6.781, 8.779, 23.106], [1.535, 5.276, 23.098], [1.301, 1.866, 20.996], [2.693, 5.412, 19.518], [7.977, 1.893, 19.173], [1.633, 6.203, 12.719], [4.116, 10.527, 24.204], [1.581, 10.833, 19.091], [4.037, 9.007, 14.957], [9.315, 5.365, 20.635], [1.59, 7.057, 16.792], [1.533, 1.778, 23.097], [9.37, 7.028, 24.201], [6.645, 3.468, 18.954], [5.414, 5.277, 24.573], [4.121, 5.197, 20.939], [4.117, 7.026, 24.203], [5.369, 3.527, 22.619], [4.876, 4.954, 17.094], [9.484, 10.923, 18.572], [6.143, 9.322, 16.882], [2.972, 8.778, 24.625], [1.272, 8.836, 20.897], [0.165, 1.778, 24.569], [6.554, 1.84, 20.926], [4.009, 1.88, 20.351], [5.928, 6.099, 18.68], [-0.016, 3.563, 20.514], [2.644, 10.528, 22.814], [7.894, 10.529, 22.817], [5.413, 8.778, 24.578], [5.515, 8.369, 15.524], [1.294, 5.235, 20.974], [4.078, 3.945, 18.771], [5.918, 3.536, 15.96], [8.355, 2.488, 14.266], [1.568, 3.462, 19.052], [3.598, 4.462, 15.503], [8.282, 5.646, 14.234], [3.579, 7.309, 19.818], [7.999, 7.725, 16.166], [6.429, 8.299, 13.924], [8.43, 9.193, 17.945], [1.133, 6.938, 18.944], [0.892, 9.112, 14.2], [2.505, 4.997, 14.189], [7.01, 2.192, 15.536], [8.632, 6.086, 15.827], [9.234, 3.57, 11.985], [0.208, 9.935, 15.631], [2.551, 8.677, 17.249], [7.838, 4.986, 17.0], [7.021, 10.509, 19.107], [8.975, 10.252, 15.673], [2.498, 7.925, 12.656], [7.704, 1.697, 17.077], [2.619, 1.912, 19.128], [3.442, 4.271, 12.774], [2.37, 6.762, 14.975], [8.971, 8.785, 11.791], [6.044, 0.925, 15.007], [5.302, 6.698, 16.088]]}, "run_times": ["melt and quench of 2 cells with the learned potential PET-MAD, 64 runs (175 atoms): 2,319 to 5,600 s each on 4 vCPUs (AMD EPYC, Intel Xeon).", "r²SCAN relaxation, 127 runs (175 atoms): 278 to 2,631 s each on 16 vCPUs (AMD EPYC, Intel Xeon).", "HSE06 single point, 4 runs (175 atoms): 526 to 1,227 s each on 16 vCPUs (AMD EPYC, Intel Xeon)."]}